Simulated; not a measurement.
{"formula": "Ba2Po3", "space_group": "P-1", "property": "Bader charges", "method": {"name": "r²SCAN+rVV10, with Bader's analysis of the density", "program": "our DFT code", "known_error": "In our tests on over 100 crystals, our DFT code's and VASP's mean charges of an element differed by 0.01 e in the median, and by about 0.3 e at most, in perchlorates, where our DFT code's match a calculation with all the electrons."}, "notes": ["Sites are numbered by element in the order of the structure's list, and are given only where an element's atoms differ by 0.05 e or more.", "A Bader charge is not an oxidation state: in a salt it's usually smaller, and in an alloy it also counts how the atoms share the space.", "Our own script averages the atoms' charges, and gives any maximum of the density on a bond between two like atoms of a non-metal or metalloid to those atoms.", "The values leave out spin–orbit coupling.", "The remaining notes are on the crystal's structure and ground state.", "Nearly all the compounds of Po from which the hull is built are copies of like elements' compounds, so a missing competing phase is likelier than usual.", "The ground state's two gaps alone don't show whether spin–orbit coupling has inverted the bands.", "Without spin–orbit coupling, the gap in r²SCAN+rVV10 of a compound of Pb, Bi or Po can be far wider than the real one, as it is in PbTe and Bi₂Te₃.", "With spin–orbit coupling a gap in r²SCAN+rVV10 is usually too narrow, unless the bands are inverted, so it needn't be nearer the real one than the gap without."], "structure": {"cell": {"a": 5.515, "b": 5.965, "c": 7.288, "alpha": 81.27, "beta": 77.14, "gamma": 71.84}, "sites": [["Ba", "2i", 0.3164, 0.2902, 0.2271], ["Po", "1a", 0, 0, 0], ["Po", "2i", 0.3237, 0.3169, 0.7093]], "relaxed_in": "r²SCAN+rVV10", "starting_structure": "a guess, made by putting other elements into another crystal's structure, with its cell estimated from like compounds, by learned potentials and a fit to DFT's volumes"}, "values": {"mean_charges_e": {"Ba": 1.38, "Po": -0.92}, "charges_of_unlike_sites_e": {"Po1": -0.68, "Po2": -1.04}, "mean_basin_volumes_Å3": {"Ba": 30.5, "Po": 52.3}}, "ground_state": {"method": "r²SCAN+rVV10", "program": "our DFT code", "energy_above_hull_meV_per_atom": 73, "magnetic_order": "none"}, "run_times": {"this_property": ["Our DFT code, r²SCAN+rVV10 single point with Bader charges (5 atoms, 196 k-points): 7 s on 16 vCPUs (AMD EPYC)."]}}